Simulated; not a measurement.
{"property": "XPS core-level shifts at a defect", "host": "zinc-blende InP", "formula": "InP", "space_group": "F-43m", "defect": "Cd on a site of In next to P on a site of In", "symbol": "Cd_In–P_In(-1)", "charge": -1, "series": ["Core-level shifts of Cd in zinc-blende InP", "Core-level shifts of the host's atoms around a guest on a site of In next to P on a site of In in zinc-blende InP"], "method": "Every value is calculated by DFT, and not measured, in the plane-wave PAW program VASP 6.6.1. The cell has 216 sites, on a lattice from r²SCAN in our DFT code, with one mean-value k-point, a cutoff of 320 eV and the PAW files Cd, In and P_GW. The start is the lowest state of this charge in an earlier search of many sites, shapes and spins, in r²SCAN and HSE06. Its relaxation is in the meta-GGA r²SCAN, as a closed shell. That state's bonds, charges and core levels are used to choose at most three atoms, within 5.5 Å of the defect. On that structure, r²SCAN, the screened hybrid HSE06 and the GGA PBEsol give each one's binding energy as the difference of two total energies (ΔSCF), without and with a whole core hole. Its electron leaves the cell, the valence electrons relax, and the atoms and the other core electrons are held. The hole has no spin, and there is no spin–orbit coupling. Such an energy holds a constant of the PAW file, so only its shift is given, from a reference in the same supercell. Our own code aligns each cell with the perfect one by its far atoms' core levels, and takes out the potential of a charged defect's images, as Kumagai and Oba's point charges (Phys. Rev. B 89, 195205) in the crystal's calculated static permittivity. Bader charges are from critic2, with the smooth valence density summed in the whole density's basins, so they can differ from all-electron ones. The warm-ups start from neutral atoms' density, which in a charged cell draws a harmless warning from VASP's mixer (BRMIX).", "definitions": "A positive shift is to a higher binding energy. It's that between two peaks of one sample, with one Fermi level, in the limit of few defects. A defect that moves the Fermi level also moves all the peaks together, which isn't counted. A charged defect's own potential is counted, with no screening by free carriers or by a nearby defect of the other sign. The initial-state part is from the Kohn–Sham core level in the ground state, and the screening part is the rest, which is negative where the electrons screen the hole better than at the reference. The final state is the one that an SCF with a closed shell reached, and there are no satellites, widths or intensities. Few atoms lie beside a dilute defect, so a shift doesn't show that its peak could be seen. A small v is a vacancy.", "lab_check": "This method missed its lab check, whose mark was a mean miss of 25%. On 36 shifts of a host's atom with one or two known bonds changed, r²SCAN's mean miss was 0.63 eV, or 56% of the measured shifts' mean size (59% in HSE06 and 52% in PBEsol). Of the 34 that were measured at 0.3 eV or more, it gave 33 the right sign and 1 almost no shift, but it gave the smaller shift of Si–H in silicon the wrong sign. All are lines of O, C, Si, Ge or As, so no metal's line was checked, and none was measured at a lone defect in a bulk crystal. They are of the same bond at a surface, at an interface or in a film, where its strain, screening and charge differ. Our shift was too large in 13 of the 14 where our defect was charged (mostly O–H), and too small in 15 of the 22 where it was neutral. On 6 shifts between two forms of a guest, mostly in heavily doped or implanted samples, r²SCAN's mean miss was 2.55 eV (89%), with every sign right. Most of that miss is from two shifts in SiO₂ between forms of opposite charge, which it made about 2.5 times too large.", "known_error": "In our tests in r²SCAN, a cell about twice as large moved 35 shifts at 16 charged defects by a mean 0.02 eV (1.5% of their mean size) and at most 0.08, and 12 shifts at 6 neutral ones by a mean 0.04 eV (6%) and at most 0.15, at a deep defect in silicon. A cutoff of 600 eV with harder PAW files for the light elements moved 20 shifts by a mean 0.01 eV (0.7%). Like atoms' core levels in the perfect cells differ by up to 0.04 eV, and mostly by under 0.01, so a shift of under 0.1 eV means little. Searching 61 defects again, with three times the random moves, found a lower state at 7 of their 183 stable charges (4%).", "notes": ["With one k-point, atoms that should be alike beside a deep defect in silicon can differ in their places and shifts, and the most shifted of them is the one given. This host's narrow gap probably gives it the same error.", "In our tests on a few gas molecules, the frozen core of this PAW file for P made P 2p shifts about 8% larger than all-electron ΔSCF's in PySCF."], "lines": [{"line": "Cd 3d", "atom": "Cd2", "which": "the defect's own Cd", "neighbours_in_r²SCAN": "4 P at 2.53 to 2.63 Å", "Bader_charge_in_r²SCAN_e": 0.61, "against": "the line of Cd_In(-1) in the same crystal", "shift_eV": {"r²SCAN": 0.17, "HSE06": 0.18, "PBEsol": 0.15}, "agreement_between_methods": "The three methods agree on the sign. They span 0.03 eV, or 18% of their mean size.", "parts_in_r²SCAN_eV": {"initial_state": 0.17, "screening": 0.0}, "alignment_and_images_included_in_r²SCAN_eV": -0.01, "reference_sites_in_r²SCAN": [{"neighbours": "4 P at 2.55 Å", "Bader_charge_e": 0.6}]}, {"line": "P 2p", "atom": "P1", "which": "part of the defect itself, on no site of P's own or sharing one", "neighbours_in_r²SCAN": "3 P at 2.21 to 2.26 Å", "Bader_charge_in_r²SCAN_e": -0.02, "against": "the line of P in the perfect crystal", "shift_eV": {"r²SCAN": 1.38, "HSE06": 1.38, "PBEsol": 1.2}, "agreement_between_methods": "The three methods agree on the sign. They span 0.18 eV, or 14% of their mean size.", "parts_in_r²SCAN_eV": {"initial_state": 1.21, "screening": 0.17}, "alignment_and_images_included_in_r²SCAN_eV": -0.2, "reference_sites_in_r²SCAN": [{"neighbours": "4 In at 2.56 Å", "Bader_charge_e": -0.82}]}, {"line": "P 2p", "atom": "P6", "which": "of the P at and around the defect, the one with the largest negative initial-state shift, which is on or near a site of its own, 2.3 Å from the nearest part of the defect", "neighbours_in_r²SCAN": "3 In at 2.52 to 2.53 Å", "Bader_charge_in_r²SCAN_e": -0.74, "against": "the line of P in the perfect crystal", "shift_eV": {"r²SCAN": -0.82, "HSE06": -0.85, "PBEsol": -0.75}, "agreement_between_methods": "The three methods agree on the sign. They span 0.10 eV, or 12% of their mean size.", "parts_in_r²SCAN_eV": {"initial_state": -0.82, "screening": 0.0}, "alignment_and_images_included_in_r²SCAN_eV": -0.2, "reference_sites_in_r²SCAN": [{"neighbours": "4 In at 2.56 Å", "Bader_charge_e": -0.82}]}], "structure_in_r²SCAN": {"shape": "One P lies between the sites, with 3 P at 2.21 to 2.26 Å. One Cd lies on a 4-fold site of In, with 4 P at 2.53 to 2.63 Å. A 4-fold site of In is empty, 1.35 Å from the P and 4.09 Å from the Cd. Those two atoms are 4.34 Å apart.", "largest_force_eV_per_Å": 0.02, "triplet_above_the_closed_shell_at_this_structure_and_k_point_eV": 1.52, "nearest_and_most_shifted_atoms": {"columns": "atom, x, y and z (Å from the defect's middle), Bader charge (e), and initial-state shift (eV; Cd 3d, In 3d and P 2p) from its own site in the perfect crystal, or for one of the defect's own atoms from its reference. The initial-state shifts of In are rough here, with the d shell frozen, which has moved them by up to 0.6 eV, or more than their size", "rows": ["P1 -0.552 -1.487 0.456 -0.02 +1.21", "Cd2 0.308 2.196 -1.670 +0.61 +0.17", "P3 -1.100 0.567 -0.152 -0.55 +0.14", "P4 -1.158 -2.108 2.524 -0.58 +0.41", "P5 1.534 -2.082 -0.164 -0.58 +0.36", "P6 1.556 0.606 2.516 -0.74 -0.82", "P7 1.740 3.697 -0.222 -0.82 -0.58", "P8 1.698 0.768 -3.232 -0.81 -0.49", "P9 -1.205 3.651 -3.150 -0.81 -0.42", "In10 -2.709 -0.700 -1.737 +0.83 -0.24", "In11 -2.736 -3.686 1.198 +0.83 -0.17", "In12 0.229 -3.667 -1.755 +0.83 -0.19", "P13 -4.208 -2.201 -0.282 -0.82 -0.21", "P14 -1.247 -5.160 -0.279 -0.82 -0.18", "P15 -1.245 -2.189 -3.238 -0.82 -0.24", "In16 3.127 -0.622 -1.690 +0.82 -0.09", "In17 3.131 -0.562 4.098 +0.80 -0.41", "In18 0.383 2.184 4.095 +0.80 -0.43", "In19 3.116 2.213 1.334 +0.80 -0.54"]}, "references": {"Cd_In(-1)": "One Cd lies on a 4-fold site of In, with 4 P at 2.55 Å."}, "primitive_cell_Å": ["2.9534 -2.9534 0.0000", "-2.9534 0.0000 -2.9533", "2.9534 2.9534 0.0000"], "supercell_matrix": [[-3, -6, -3], [-3, 0, 3], [-3, 0, -3]], "nearest_image_Å": 17.7}, "run_times": ["r²SCAN relaxation in VASP, with core levels and a triplet's single point, 2 runs (216 atoms): 994 to 1,637 s each on 16 vCPUs (AMD EPYC).", "r²SCAN relaxation of the perfect cell in VASP, with core levels (216 atoms): 286 s on 16 vCPUs (Intel Xeon).", "r²SCAN single point in VASP, and its Bader charges in critic2, 3 runs (216 atoms): 283 to 446 s each on 16 vCPUs (AMD EPYC, Intel Xeon).", "r²SCAN single points without a core hole and with each, in VASP, from a semilocal warm-up, 3 runs (216 atoms): 763 to 1,662 s each on 16 vCPUs (AMD EPYC).", "HSE06 single point without a core hole, in VASP, from a semilocal warm-up, 3 runs (216 atoms): 1,783 to 2,159 s each on 16 vCPUs (AMD EPYC, Intel Xeon).", "HSE06 single point with a core hole, in VASP, from a semilocal warm-up, 5 runs (216 atoms): 1,462 to 2,738 s each on 16 vCPUs (AMD EPYC, Intel Xeon).", "PBEsol single points without a core hole and with each, in VASP, from a semilocal warm-up, 3 runs (216 atoms): 291 to 921 s each on 16 vCPUs (AMD EPYC, Intel Xeon).", "PBEsol single point without a core hole, in VASP, from a semilocal warm-up (216 atoms): 126 s on 16 vCPUs (Intel Xeon)."]}